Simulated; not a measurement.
{"formula": "Rb5PdAs2", "space_group": "P6_3/mmc", "property": "magnetic ground state among collinear orders", "method": {"name": "r²SCAN+rVV10", "program": "dft", "known_error": "On metals with no moment on V to Ni or in an f shell in our tests, it told rightly whether a magnet has a net moment or is an antiferromagnet in 4 of 7, gave moments to 7 of 18 that have no magnetic order, and made weak magnets' moments several times too large. Its competing phases and elements may have used any of our builds. Put on one zero, their energies agreed within 0.13 meV per atom in nine of ten, but about one magnetic run in fifty ended in another state."}, "notes": ["The moments are spins alone, and a site's is that within a sphere whose radius is about 0.4 of its atom's shortest bond.", "r²SCAN+rVV10 can give a metal moments that are too large, or that the real one lacks, and can choose the wrong order."], "caution": "Some of these results are doubtful; see the notes after them.", "values": {"magnetic_order": "antiferromagnetic", "kind_of_order_is_decided_in_this_method": false, "net_moment_μB_per_formula_unit": 0.0, "site_moments_μB": {"Pd": [0.28, -0.28], "As": [0.12, -0.12]}, "list_of_orders": [{"order": "the ground state's order (spins opposed in none of the Pd–Pd pairs at 5.88 Å and all at 10.42 Å)", "energy_meV_per_magnetic_atom": -1.0}, {"order": "spins opposed in none of the Pd–Pd pairs at 5.88 Å and half at 10.42 Å", "energy_meV_per_magnetic_atom": -0.2}, {"order": "parallel spins", "energy_meV_per_magnetic_atom": 0}, {"order": "spins opposed in 2/3 of the Pd–Pd pairs at 5.88 Å and 2/3 at 10.42 Å", "energy_meV_per_magnetic_atom": 36}]}, "structure": {"cell": {"a": 5.881, "c": 19.706}, "sites": [["Rb", "2c", "1/3", "2/3", 0.25], ["Rb", "4e", 0, 0, 0.1544], ["Rb", "4f", "1/3", "2/3", 0.0502], ["Pd", "2d", "1/3", "2/3", 0.75], ["As", "4f", "1/3", "2/3", 0.6268]], "relaxed_in": "r²SCAN+rVV10", "starting_structure": "a calculated one, made by putting other elements into a structure from the Materials Project or the Crystallography Open Database and relaxing it with the learned potential PET-OMat"}, "ground_state": {"method": "r²SCAN+rVV10", "program": "dft", "energy_above_hull_meV_per_atom": 6}, "notes_on_the_results": {"notes": ["By their coarse meshes of k-points, the list's energies can be several meV off.", "The magnetic order is undecided, since the lowest states are too close to rank with confidence. One of them has a net moment of 1.0 μB per formula unit, and the values are for another. Spins are parallel out to 10.19 Å, and opposed in all of the Pd–Pd pairs at 10.42 Å and in none at 11.76 Å. The spins form alternating (001) layers, 9.9 Å apart.", "This is the lowest state found from seven collinear starts. The list's distances and energies, per Pd, are from rougher runs with fewer k-points, on the structure relaxed from parallel spins. With the full k-points, and relaxed only where that promised a gain, this state lies 1.2 meV per Pd below parallel spins. Relaxing this order promised next to no gain, so its structure is the one to which the parallel start relaxed. The list leaves out further states, from +36 up."]}}